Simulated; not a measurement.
{"formula": "Li4AlCr3O8", "space_group": "P-1", "property": "effective masses", "method": {"name": "r²SCAN+U without spin–orbit coupling or phonons, as the bare bands' conductivity masses, averaged over each edge's carriers at 300 K", "program": "The DFT code and BoltzTraP2 26.3.1"}, "notes": ["A carrier's mass is the harmonic mean over directions.", "The distance to the next band is the least at one k-point, among the states within 0.1 eV of the edge.", "The moments are held in their order, which a real crystal may have lost at 300 K. Another order, even of nearly the same energy, can halve or double a heavy mass.", "Values are capped at 50 mₑ. A heavier mass is only rough, and the interpolation's noise can make it far too light.", "The calculated cell is nearly 8 copies of a smaller one. That folds the bands, so the next band can be the same one, brought from another wavevector.", "These masses can depend strongly on the U, and with the same U two codes differed by a quarter in one of our tests. Real carriers in such a crystal may hop as small polarons, which are left out.", "The remaining notes are on the crystal's structure and ground state.", "In our tests on oxides, the gap in r²SCAN with a U missed measured ones by 0.5 eV on average, and was about as often too wide as too narrow.", "r²SCAN+U can choose the wrong magnetic order, or give one to a crystal that really has none."], "caution": "Some of these results are doubtful; see the notes after them.", "values": {"electron_mass_mₑ": 6.7, "electron_masses_by_direction_mₑ": {"at 10° from c": 4.2, "at 10° from the normal to the bc plane": 5.7, "at 7° from the normal to the ac plane": 29}, "electron_density_of_states_mass_mₑ": 10, "effective_density_of_conduction_states_at_300_K_per_cm3": 8.3e+20, "distance_to_the_next_conduction_band_of_its_spin_eV": 0.0, "hole_mass_mₑ": 9.0, "hole_masses_by_direction_mₑ": {"at 5° from a": 3.4, "at 12° from the normal to the ac plane": 41, "at 11° from c": "over 50"}, "hole_density_of_states_mass_mₑ": 8.7, "effective_density_of_valence_states_at_300_K_per_cm3": 6.4e+20, "distance_to_the_next_valence_band_of_its_spin_eV": 0.14}, "structure": {"cell": {"a": 4.976, "b": 5.054, "c": 5.762, "alpha": 106.55, "beta": 90.02, "gamma": 99.44}, "sites": [["Li", "2i", 0.248, 0.4994, 0.8765], ["Li", "2i", 0.2489, 0.4997, 0.373], ["Al", "1a", 0, 0, 0], ["Cr", "1b", 0, 0, 0.5], ["Cr", "2i", 0.4997, 0.9992, 0.7524], ["O", "2i", 0.1233, 0.7773, 0.7033], ["O", "2i", 0.1243, 0.7794, 0.1857], ["O", "2i", 0.3573, 0.2228, 0.0552], ["O", "2i", 0.3744, 0.2285, 0.5575]], "relaxed_in": "r²SCAN+U (U = 1 eV on Cr)", "starting_structure": "a calculated one from the Materials Project"}, "ground_state": {"method": "r²SCAN+U", "program": "dft", "energy_above_hull_meV_per_atom": 2, "magnetic_order": "antiferromagnetic"}, "notes_on_the_results": {"notes": ["Holes: 3.42 mₑ at 5° from a, 41.1 at 12° from the normal to the ac plane and 65 at 11° from c, with a harmonic mean of 9.03. Their density-of-states mass, with all bands and valleys, is 8.66 mₑ. At the edge's own wavevector, the next band of its spin lies 0.26 eV lower. Among the states within 0.1 eV of the edge, that vertical distance falls to about 0.14 eV."], "on_the_method": {"known_error": "We have no test on magnets or on bands as narrow as its electrons' and holes', whose masses depend strongly on the functional and the U, and whose real carriers often hop as small polarons."}}, "run_times": {"this_property": ["r²SCAN+U single point with band energies, 6 runs (32 atoms, 160 k-points, spin-polarised): from 31 s (bands at 284 k-points) to 3.3 min (bands at 320 k-points) on 16 vCPUs, summing to 10 min.", "BoltzTraP2, band interpolation and Boltzmann transport (32 atoms, 26 bands, 525 irreducible k-points): 15 s on 4 vCPUs (AMD EPYC).", "Together these used 2.7 vCPU-hours."]}}